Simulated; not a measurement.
{"formula": "SrPt4Bi12", "space_group": "Im-3", "property": "orbital make-up of the electronic states", "method": {"name": "r²SCAN+rVV10, with Löwdin's projections of the states", "program": "our DFT code", "known_error": "In our tests on 61 crystals, our DFT code and VASP agreed within 0.05 eV on a centre and 1 point on a share nine times in ten, but another choice of orbitals often changes a share by 10 to 60% of itself, and typically moves a centre by 0.1 eV, or by 0.3 for an early metal's d and 0.7 for a metal's p."}, "notes": ["Our DFT code projects the states on free atoms' orbitals, made orthogonal by Löwdin's method, and our own script averages over energy, so counts and shares are approximate.", "A shell's centre is the mean energy of the middle 80% of its filled states, over all its element's atoms, and its marks are the means around their 10% and 90% points. Its count includes its share of the bonds, so a formally empty shell has one too.", "Energies are from the Fermi level, and states are counted down to −12 eV, or −17 for Bi 6s and Bi 6p. A shell may have gaps between its marks, so its centre is a mean and needn't be a level. Weight in a distant band can pull a mark far out, and the centre too.", "Densities of states are of both spins, and are converged to about 5%, except beside narrow peaks and in dips. Those at the Fermi level are averaged over about 0.1 eV, so beside a steep edge they take in its tail.", "The rest of the states lies in shells that aren't named, such as most elements' outer s, or in no orbital, as between the atoms. Most metals' empty p shells aren't projected on, so their neighbours' counts and shares take in part of that weight.", "The empty d shell of Sr is projected on for the shares, and not for the counts.", "The d shell of Sr is wide enough to take in part of the neighbours' states, so its weight at the Fermi level can be too high.", "These states are calculated without spin–orbit coupling, which would split Bi 6p and Pt 5d."], "structure": {"cell": {"a": 9.931}, "sites": [["Sr", "2a", 0, 0, 0], ["Pt", "8c", 0.25, 0.25, 0.25], ["Bi", "24g", 0, 0.1586, 0.3382]], "relaxed_in": "r²SCAN+rVV10", "starting_structure": "a calculated one from the Alexandria database"}, "values": {"filled_shells": {"Pt 5d": {"electrons_per_atom": 9.0, "centre_eV": -3.7, "lower_mark_eV": -5.0, "upper_mark_eV": -2.1}, "Bi 6s": {"electrons_per_atom": 1.9, "centre_eV": -11.14, "lower_mark_eV": -12.7, "upper_mark_eV": -6.0}, "Bi 6p": {"electrons_per_atom": 3.2, "centre_eV": -3.15, "lower_mark_eV": -6.5, "upper_mark_eV": -0.9}}, "states_at_the_fermi_level_per_eV_per_atom": 0.51, "mean_states_per_eV_per_atom_in_ranges_from_the_fermi_level": {"−1.5 to 0 eV": 0.43, "−0.3 to 0 eV": 0.49, "0 to 0.3 eV": 0.52, "0 to 1.5 eV": 0.46}, "shares_at_the_fermi_level_percent": {"Bi 6p": 62, "Pt 5d": 17, "Bi 6s": 11, "Sr 4d": 4, "the rest": 6}, "states_at_the_fermi_level_per_eV_per_atom_of_its_element": {"Sr 4d": 0.32, "Pt 5d": 0.37, "Bi 6s": 0.077, "Bi 6p": 0.45}}, "ground_state": {"method": "r²SCAN+rVV10", "program": "our DFT code", "energy_above_hull_meV_per_atom": 45, "magnetic_order": "none"}, "notes_on_the_results": {"notes": ["Within 1.5 eV of the Fermi level the density of states, per eV and atom and averaged over about 0.1 eV, is highest (0.68) at −1.45 eV. Within 1.5 eV of the Fermi level it is lowest (0.12) at −0.80 eV."]}, "run_times": {"this_property": ["Our DFT code, r²SCAN+rVV10 single point with density of states, 2 runs (17 atoms, 5×5×5 k-mesh, 10×10×10 k-mesh for the density of states): 37 to 39 s each on 16 vCPUs (AMD EPYC).", "Of these, the runs added for the analysis of the shells (methods run: r²SCAN+rVV10) used 10 vCPU-minutes.", "Of these, the runs added for the analysis of the Fermi level (methods run: r²SCAN+rVV10) used 9.9 vCPU-minutes.", "A calculation may also rest on runs that weren't added for it."]}}